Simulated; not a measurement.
{"material": "amorphous Ti₀.₈B₀.₂O₁.₆₃N₀.₁₈ on SiGe", "family": "amorphous insulators on silicon, germanium and other cubic channels", "design": {"channel": "SiGe", "host": "Ti", "guest": "B", "share": 0.2, "nitrogen": 0.1}, "what": "one periodic stack of amorphous Ti₀.₈B₀.₂O₁.₆₃N₀.₁₈ and SiGe(001), with two interfaces", "formula": "Ti36B9Ge44N9O88Si44", "method": "A stack is periodic, with two abrupt interfaces on SiGe(001), and has no native oxide, interlayer, hydrogen or fixed charge. The insulator has just enough extra anions to take the electrons of the faces' cut bonds. The channel is an unstrained, ordered cell of eight atoms, and not a random alloy. The insulator was melted and quenched between the faces by the learned potential PET-MAD, with every mass set to 25 u, under restraints that keep the channel whole, its back bonds free of anions, the anions apart and the film unpolarised. Then r²SCAN relaxed it for up to about eight steps at one k-point, with the channel's inner planes held, and lined up the two sides by the potentials at their atoms. The insulator's edges are medians over 6 cells of the glass alone, which PET-MAD quenched and r²SCAN relaxed. They are from PBE0 with 1/ε∞ of exact exchange, in one snapshot of PET-MAD's zero-point and 300 K vibrations. The channel's edges are HSE06's at r²SCAN's lattice, with the valence edge raised as spin–orbit coupling raises r²SCAN's. The code is our DFT code, but for the channel's lattice and spin–orbit shift and the glass's ε∞, which are VASP's.", "check_against_measurements": {"summary": "This method failed its check, against internal photoemission from one group on 12 channels and photoemission from seven groups on silicon. Between channels, a change in the insulator's conduction edge over the channel's valence edge was 0.68 eV off (root mean square), where 0.5 was allowed and predicting no change gives 0.70. A change of insulator was 0.69 eV off for electrons, against 0.64, and 0.87 for holes, against 0.92. Without silica, both were about twice as far off as predicting no change. Against internal photoemission, the conduction edges of insulators other than silica lay 0.5 eV too low on silicon, on average, and 0.5 eV too high on germanium. Barriers for holes were 0.7 eV too high on average, and Al₂O₃'s and HfO₂'s on silicon 0.9 to 2.3 eV too high. Nine of the alloy channels weren't compared, SiGe among them. The channel's gap, which the barrier for electrons subtracts, is unchecked, as are the density, the permittivity and the bonds.", "properties": {}}, "caveats": ["The potential feels no long-range field, and it sets where the ions near the interface end up, and so the interface's dipole. Melting eight pairs again in r²SCAN moved their mean barriers by up to 0.7 eV, and the standard errors leave that out.", "A stack has a gap if r²SCAN gives it over 0.3 eV at its one k-point. The others are averaged in, and the mean is unsound if they are the majority.", "By our own rule, a cell is partly crystallised if its cations' strongest Bragg peak is over half a perfect crystal's. Glassy ones have 0.15 to 0.4 of it, and some lie between.", "The hybrid's gaps of these glasses can miss those of real films by about 2 eV either way. Silica's is 9.9 eV against a measured 8.9 (Afanas'ev and Stesmans, 2000)."], "this_stack": {"electron_barrier_ev": null, "hole_barrier_ev": null, "r2scan_gap_at_one_k_point_ev": 0.105}, "mean_of_all_stacks": {"electron_barrier_ev": null, "hole_barrier_ev": null, "percent_with_a_gap": 40.0}, "partly_crystallised": false, "strongest_bragg_peak_of_the_cations": 0.204, "mean_atom_of_the_channel_faces": {"bonds_to_insulator_anions": 2.0, "bonds_to_insulator_cations": 0.0, "bonds_along_the_face": 0.0, "share_with_under_four_bonds": 0.062}, "largest_force_left_ev_angstrom": 0.137, "quench_ps": 14.1, "structure_from_learned_potential": {"lattice_angstrom": [[11.106, 0.0, 0.0], [0.0, 11.106, 0.0], [0.0, 0.0, 31.473]], "sites_fractional": [["Si", 0.0284, 0.0185, 0.4347], ["Ge", 0.2211, 0.2384, 0.443], ["Si", 0.0322, 0.53, 0.4466], ["Ge", 0.2463, 0.7288, 0.4352], ["Si", 0.5407, 0.0185, 0.4457], ["Ge", 0.7467, 0.224, 0.4341], ["Si", 0.5901, 0.5008, 0.464], ["Ge", 0.7225, 0.746, 0.4419], ["Si", 0.1165, 0.3823, 0.3983], ["Ge", 0.3845, 0.1253, 0.4044], ["Si", 0.1299, 0.8743, 0.3941], ["Ge", 0.3994, 0.6008, 0.4007], ["Si", 0.6202, 0.3782, 0.4018], ["Ge", 0.8873, 0.1172, 0.3909], ["Si", 0.618, 0.8809, 0.3947], ["Ge", 0.8817, 0.6287, 0.4028], ["Si", 0.0042, 0.255, 0.352], ["Ge", 0.256, 0.0055, 0.3542], ["Si", 0.0011, 0.7502, 0.3537], ["Ge", 0.2497, 0.504, 0.3542], ["Si", 0.5008, 0.2524, 0.3563], ["Ge", 0.7476, 0.9979, 0.351], ["Si", 0.4974, 0.746, 0.3538], ["Ge", 0.7489, 0.5019, 0.3564], ["Si", 0.1223, 0.125, 0.3088], ["Ge", 0.3778, 0.375, 0.3088], ["Si", 0.1223, 0.625, 0.3088], ["Ge", 0.3778, 0.875, 0.3088], ["Si", 0.6223, 0.125, 0.3088], ["Ge", 0.8778, 0.375, 0.3088], ["Si", 0.6223, 0.625, 0.3088], ["Ge", 0.8778, 0.875, 0.3088], ["Si", 0.0027, 0.0, 0.2647], ["Ge", 0.2472, 0.25, 0.2647], ["Si", 0.0027, 0.5, 0.2647], ["Ge", 0.2472, 0.75, 0.2647], ["Si", 0.5027, 0.0, 0.2647], ["Ge", 0.7472, 0.25, 0.2647], ["Si", 0.5027, 0.5, 0.2647], ["Ge", 0.7472, 0.75, 0.2647], ["Si", 0.1223, 0.375, 0.2205], ["Ge", 0.3778, 0.125, 0.2205], ["Si", 0.1223, 0.875, 0.2205], ["Ge", 0.3778, 0.625, 0.2205], ["Si", 0.6223, 0.375, 0.2205], ["Ge", 0.8778, 0.125, 0.2205], ["Si", 0.6223, 0.875, 0.2205], ["Ge", 0.8778, 0.625, 0.2205], ["Si", 0.0027, 0.25, 0.1764], ["Ge", 0.2472, 0.0, 0.1764], ["Si", 0.0027, 0.75, 0.1764], ["Ge", 0.2472, 0.5, 0.1764], ["Si", 0.5027, 0.25, 0.1764], ["Ge", 0.7472, 0.0, 0.1764], ["Si", 0.5027, 0.75, 0.1764], ["Ge", 0.7472, 0.5, 0.1764], ["Si", 0.1223, 0.125, 0.1323], ["Ge", 0.3778, 0.375, 0.1323], ["Si", 0.1223, 0.625, 0.1323], ["Ge", 0.3778, 0.875, 0.1323], ["Si", 0.6223, 0.125, 0.1323], ["Ge", 0.8778, 0.375, 0.1323], ["Si", 0.6223, 0.625, 0.1323], ["Ge", 0.8778, 0.875, 0.1323], ["Si", 0.0003, 0.9974, 0.089], ["Ge", 0.2476, 0.2532, 0.0895], ["Si", 0.0003, 0.5047, 0.0885], ["Ge", 0.2482, 0.7517, 0.0872], ["Si", 0.4962, 0.0045, 0.0892], ["Ge", 0.7438, 0.2494, 0.0872], ["Si", 0.5103, 0.4944, 0.0868], ["Ge", 0.7509, 0.7436, 0.0859], ["Si", 0.1245, 0.381, 0.0473], ["Ge", 0.371, 0.1307, 0.0442], ["Si", 0.1131, 0.8748, 0.0434], ["Ge", 0.3847, 0.6215, 0.0465], ["Si", 0.6301, 0.3751, 0.0391], ["Ge", 0.8748, 0.1191, 0.0456], ["Si", 0.6125, 0.8722, 0.0484], ["Ge", 0.8769, 0.6127, 0.0389], ["Si", 0.0001, 0.2531, 0.0077], ["Ge", 0.197, 0.0451, 0.0039], ["Si", 0.0279, 0.7212, 0.9983], ["Ge", 0.2471, 0.5117, 0.0013], ["Si", 0.519, 0.227, 0.9995], ["Ge", 0.7245, 0.0047, 0.0026], ["Si", 0.4814, 0.7648, 0.0027], ["Ge", 0.7857, 0.4595, 0.9835], ["O", 0.7795, 0.2748, 0.7523], ["Ti", 0.4724, 0.1673, 0.6836], ["Ti", 0.5025, 0.5442, 0.5556], ["Ti", 0.9879, 0.6061, 0.5483], ["N", 0.9616, 0.3996, 0.7745], ["O", 0.7868, 0.8707, 0.8214], ["O", 0.3847, 0.6046, 0.8743], ["O", 0.7156, 0.839, 0.7182], ["Ti", 0.3862, 0.6894, 0.6769], ["Ti", 0.5398, 0.2426, 0.5968], ["O", 0.9511, 0.7571, 0.5372], ["O", 0.4553, 0.1088, 0.625], ["N", 0.804, 0.023, 0.748], ["O", 0.3724, 0.4821, 0.5816], ["O", 0.3605, 0.848, 0.9914], ["B", 0.0709, 0.4628, 0.6109], ["O", 0.1233, 0.9369, 0.5364], ["O", 0.8335, 0.337, 0.5654], ["N", 0.3297, 0.4769, 0.9552], ["O", 0.4159, 0.9626, 0.6865], ["O", 0.1225, 0.4203, 0.5747], ["O", 0.2234, 0.7934, 0.7969], ["O", 0.5681, 0.2692, 0.7185], ["O", 0.6428, 0.5748, 0.8553], ["O", 0.3558, 0.9484, 0.5621], ["O", 0.2395, 0.3138, 0.4931], ["Ti", 0.0108, 0.7846, 0.8954], ["N", 0.4514, 0.5295, 0.682], ["O", 0.2617, 0.0038, 0.9539], ["B", 0.3618, 0.9371, 0.9611], ["O", 0.2479, 0.3397, 0.6591], ["N", 0.4387, 0.1637, 0.8618], ["Ti", 0.6053, 0.2476, 0.8453], ["O", 0.1864, 0.1766, 0.566], ["Ti", 0.475, 0.0111, 0.825], ["O", 0.6562, 0.1912, 0.8946], ["Ti", 0.7661, 0.7126, 0.8317], ["N", 0.71, 0.3776, 0.8294], ["O", 0.6107, 0.0623, 0.6984], ["O", 0.9833, 0.7764, 0.9538], ["O", 0.729, 0.4028, 0.6504], ["O", 0.1834, 0.71, 0.5656], ["O", 0.0408, 0.8185, 0.6453], ["O", 0.8729, 0.0238, 0.554], ["O", 0.6802, 0.153, 0.601], ["O", 0.4981, 0.9359, 0.7662], ["Ti", 0.5963, 0.4289, 0.6887], ["Ti", 0.6092, 0.8668, 0.9204], ["O", 0.4912, 0.7081, 0.5431], ["O", 0.5549, 0.7463, 0.9588], ["O", 0.0132, 0.8986, 0.7876], ["Ti", 0.5143, 0.1213, 0.9121], ["O", 0.6002, 0.3931, 0.5705], ["O", 0.9069, 0.3396, 0.9828], ["O", 0.84, 0.2671, 0.478], ["O", 0.8518, 0.9295, 0.6352], ["B", 0.6304, 0.4556, 0.8527], ["O", 0.648, 0.9103, 0.5729], ["Ti", 0.6826, 0.1513, 0.7465], ["O", 0.5104, 0.9434, 0.4885], ["O", 0.3985, 0.235, 0.5628], ["O", 0.2345, 0.2641, 0.7959], ["O", 0.533, 0.398, 0.8722], ["Ti", 0.2644, 0.2056, 0.8477], ["Ti", 0.1563, 0.7093, 0.6232], ["O", 0.4865, 0.4895, 0.5004], ["Ti", 0.6682, 0.6496, 0.7417], ["Ti", 0.2585, 0.9393, 0.6773], ["B", 0.6084, 0.6552, 0.6423], ["Ti", 0.5092, 0.6895, 0.8425], ["B", 0.1489, 0.3942, 0.6769], ["O", 0.6265, 0.5932, 0.6042], ["O", 0.0532, 0.6764, 0.7421], ["O", 0.1369, 0.1187, 0.8679], ["B", 0.0326, 0.0547, 0.8638], ["O", 0.2495, 0.5913, 0.6497], ["O", 0.1174, 0.1177, 0.4564], ["O", 0.6727, 0.6217, 0.678], ["O", 0.1348, 0.626, 0.9905], ["O", 0.5679, 0.983, 0.8756], ["O", 0.4978, 0.7383, 0.725], ["B", 0.8139, 0.916, 0.7224], ["O", 0.8907, 0.6982, 0.8685], ["O", 0.984, 0.4942, 0.4957], ["O", 0.9392, 0.0971, 0.8388], ["N", 0.1648, 0.5376, 0.8113], ["O", 0.7149, 0.4719, 0.49], ["O", 0.4616, 0.2423, 0.9522], ["B", 0.9377, 0.8747, 0.6596], ["Ti", 0.8838, 0.9861, 0.8], ["Ti", 0.0841, 0.5211, 0.7617], ["O", 0.2721, 0.3416, 0.8803], ["O", 0.288, 0.8035, 0.4831], ["O", 0.0551, 0.1928, 0.7523], ["Ti", 0.2304, 0.134, 0.7588], ["O", 0.1336, 0.629, 0.459], ["O", 0.2813, 0.777, 0.7202], ["Ti", 0.3646, 0.4434, 0.6418], ["O", 0.5192, 0.7417, 0.6443], ["O", 0.9224, 0.8795, 0.7035], ["O", 0.1728, 0.9796, 0.7273], ["O", 0.3387, 0.1705, 0.7191], ["Ti", 0.2545, 0.8402, 0.5366], ["O", 0.639, 0.7697, 0.8769], ["O", 0.0517, 0.4116, 0.6498], ["O", 0.6005, 0.6397, 0.4483], ["O", 0.717, 0.7991, 0.4961], ["O", 0.3149, 0.0548, 0.8037], ["O", 0.0944, 0.159, 0.9849], ["O", 0.283, 0.807, 0.6401], ["N", 0.4925, 0.3195, 0.6474], ["Ti", 0.246, 0.3141, 0.55], ["O", 0.9479, 0.9463, 0.4696], ["Ti", 0.3852, 0.7883, 0.772], ["O", 0.3961, 0.6431, 0.7968], ["Ti", 0.2424, 0.6541, 0.836], ["O", 0.6415, 0.1192, 0.4578], ["Ti", 0.317, 0.0864, 0.5899], ["O", 0.4684, 0.9677, 0.9425], ["O", 0.2253, 0.0465, 0.6367], ["O", 0.8425, 0.5553, 0.5598], ["Ti", 0.1169, 0.8222, 0.7526], ["Ti", 0.7397, 0.4474, 0.5966], ["O", 0.8052, 0.6171, 0.7814], ["N", 0.6452, 0.4873, 0.7449], ["O", 0.1477, 0.7155, 0.8808], ["O", 0.4295, 0.8428, 0.8337], ["B", 0.0069, 0.2925, 0.763], ["Ti", 0.5549, 0.9053, 0.7137], ["O", 0.6092, 0.7178, 0.7949], ["Ti", 0.8431, 0.3945, 0.5123], ["Ti", 0.5834, 0.8388, 0.5266], ["Ti", 0.7811, 0.4283, 0.7776], ["O", 0.0186, 0.9446, 0.8833], ["O", 0.7301, 0.936, 0.9509], ["O", 0.0291, 0.5828, 0.6077], ["O", 0.6232, 0.1258, 0.9893], ["Ti", 0.9662, 0.9181, 0.5258], ["O", 0.1514, 0.4328, 0.7175], ["Ti", 0.3761, 0.4487, 0.9027], ["Ti", 0.76, 0.0107, 0.5947], ["O", 0.6041, 0.129, 0.8006]]}, "structure_after_r2scan": {"lattice_angstrom": [[11.106, 0.0, 0.0], [0.0, 11.106, 0.0], [0.0, 0.0, 31.473]], "sites_fractional": [["Si", 0.022, 0.0108, 0.4331], ["Ge", 0.216, 0.228, 0.4444], ["Si", 0.0331, 0.5217, 0.4468], ["Ge", 0.2386, 0.7327, 0.4384], ["Si", 0.5392, 0.0088, 0.4445], ["Ge", 0.742, 0.2163, 0.4325], ["Si", 0.5969, 0.4945, 0.4625], ["Ge", 0.7282, 0.7401, 0.44], ["Si", 0.1176, 0.3745, 0.3996], ["Ge", 0.3817, 0.1202, 0.4061], ["Si", 0.1288, 0.8711, 0.3925], ["Ge", 0.3879, 0.617, 0.3989], ["Si", 0.621, 0.3745, 0.3998], ["Ge", 0.886, 0.1161, 0.389], ["Si", 0.6228, 0.8767, 0.3942], ["Ge", 0.8843, 0.6232, 0.4031], ["Si", 0.0042, 0.2547, 0.3516], ["Ge", 0.256, 0.004, 0.3542], ["Si", 0.9998, 0.7465, 0.3534], ["Ge", 0.2488, 0.4987, 0.3551], ["Si", 0.4975, 0.2481, 0.3564], ["Ge", 0.7467, 0.9961, 0.35], ["Si", 0.5003, 0.7477, 0.3533], ["Ge", 0.7501, 0.5002, 0.3558], ["Si", 0.1223, 0.125, 0.3088], ["Ge", 0.3778, 0.375, 0.3088], ["Si", 0.1223, 0.625, 0.3088], ["Ge", 0.3778, 0.875, 0.3088], ["Si", 0.6223, 0.125, 0.3088], ["Ge", 0.8778, 0.375, 0.3088], ["Si", 0.6223, 0.625, 0.3088], ["Ge", 0.8778, 0.875, 0.3088], ["Si", 0.0027, 0.0, 0.2647], ["Ge", 0.2472, 0.25, 0.2647], ["Si", 0.0027, 0.5, 0.2647], ["Ge", 0.2472, 0.75, 0.2647], ["Si", 0.5027, 0.0, 0.2647], ["Ge", 0.7472, 0.25, 0.2647], ["Si", 0.5027, 0.5, 0.2647], ["Ge", 0.7472, 0.75, 0.2647], ["Si", 0.1223, 0.375, 0.2205], ["Ge", 0.3778, 0.125, 0.2205], ["Si", 0.1223, 0.875, 0.2205], ["Ge", 0.3778, 0.625, 0.2205], ["Si", 0.6223, 0.375, 0.2205], ["Ge", 0.8778, 0.125, 0.2205], ["Si", 0.6223, 0.875, 0.2205], ["Ge", 0.8778, 0.625, 0.2205], ["Si", 0.0027, 0.25, 0.1764], ["Ge", 0.2472, 0.0, 0.1764], ["Si", 0.0027, 0.75, 0.1764], ["Ge", 0.2472, 0.5, 0.1764], ["Si", 0.5027, 0.25, 0.1764], ["Ge", 0.7472, 0.0, 0.1764], ["Si", 0.5027, 0.75, 0.1764], ["Ge", 0.7472, 0.5, 0.1764], ["Si", 0.1223, 0.125, 0.1323], ["Ge", 0.3778, 0.375, 0.1323], ["Si", 0.1223, 0.625, 0.1323], ["Ge", 0.3778, 0.875, 0.1323], ["Si", 0.6223, 0.125, 0.1323], ["Ge", 0.8778, 0.375, 0.1323], ["Si", 0.6223, 0.625, 0.1323], ["Ge", 0.8778, 0.875, 0.1323], ["Si", 0.9997, 0.9969, 0.0884], ["Ge", 0.2481, 0.2531, 0.0894], ["Si", 0.9984, 0.5052, 0.0887], ["Ge", 0.2482, 0.7533, 0.0873], ["Si", 0.4943, 0.0073, 0.0886], ["Ge", 0.7446, 0.2486, 0.0874], ["Si", 0.5107, 0.4943, 0.087], ["Ge", 0.7505, 0.7445, 0.086], ["Si", 0.1199, 0.3775, 0.0482], ["Ge", 0.374, 0.1373, 0.0414], ["Si", 0.1148, 0.8761, 0.0422], ["Ge", 0.3826, 0.6201, 0.0464], ["Si", 0.6364, 0.3787, 0.0389], ["Ge", 0.8751, 0.1206, 0.0444], ["Si", 0.6114, 0.8742, 0.0484], ["Ge", 0.8748, 0.6128, 0.0382], ["Si", 0.0021, 0.2517, 0.0058], ["Ge", 0.2014, 0.0459, 0.0025], ["Si", 0.0291, 0.7206, 0.9992], ["Ge", 0.2394, 0.5087, 0.0044], ["Si", 0.5245, 0.238, 0.997], ["Ge", 0.7208, 0.0085, 0.0033], ["Si", 0.4828, 0.7638, 0.0036], ["Ge", 0.791, 0.4567, 0.9831], ["O", 0.7907, 0.2629, 0.7504], ["Ti", 0.4789, 0.18, 0.6856], ["Ti", 0.5039, 0.5194, 0.5526], ["Ti", 0.9942, 0.5816, 0.5507], ["N", 0.9776, 0.3849, 0.7739], ["O", 0.7915, 0.8561, 0.8193], ["O", 0.4079, 0.5792, 0.8844], ["O", 0.7264, 0.8224, 0.7163], ["Ti", 0.3894, 0.6892, 0.6805], ["Ti", 0.5289, 0.2316, 0.5958], ["O", 0.9601, 0.7227, 0.5284], ["O", 0.438, 0.109, 0.6298], ["N", 0.8038, 0.0093, 0.7468], ["O", 0.3684, 0.4654, 0.578], ["O", 0.3631, 0.845, 0.99], ["B", 0.0753, 0.4636, 0.6136], ["O", 0.0748, 0.9326, 0.5316], ["O", 0.8262, 0.3123, 0.5622], ["N", 0.3173, 0.4573, 0.9584], ["O", 0.4348, 0.9001, 0.6842], ["O", 0.1148, 0.4324, 0.5733], ["O", 0.2466, 0.7699, 0.8078], ["O", 0.5704, 0.2718, 0.7207], ["O", 0.6629, 0.557, 0.857], ["O", 0.3137, 0.9632, 0.5635], ["O", 0.231, 0.3025, 0.4949], ["Ti", 0.0276, 0.77, 0.8971], ["N", 0.4532, 0.5209, 0.686], ["O", 0.272, 0.0063, 0.9527], ["B", 0.3688, 0.9351, 0.9602], ["O", 0.2644, 0.3288, 0.6585], ["N", 0.4568, 0.1451, 0.8653], ["Ti", 0.6202, 0.233, 0.8449], ["O", 0.1705, 0.1942, 0.5738], ["Ti", 0.4912, 0.9884, 0.8292], ["O", 0.6786, 0.1797, 0.8937], ["Ti", 0.7779, 0.7002, 0.8343], ["N", 0.7263, 0.3626, 0.8276], ["O", 0.6005, 0.0596, 0.7002], ["O", 0.9842, 0.7726, 0.9537], ["O", 0.7395, 0.3856, 0.6489], ["O", 0.186, 0.7249, 0.5712], ["O", 0.0141, 0.8112, 0.6334], ["O", 0.8344, 0.9936, 0.5449], ["O", 0.664, 0.1376, 0.5981], ["O", 0.5082, 0.9175, 0.7705], ["Ti", 0.6062, 0.4318, 0.688], ["Ti", 0.6216, 0.8547, 0.923], ["O", 0.5096, 0.6824, 0.5366], ["O", 0.5573, 0.7371, 0.9602], ["O", 0.0206, 0.873, 0.7847], ["Ti", 0.5421, 0.1106, 0.9148], ["O", 0.5972, 0.3719, 0.5662], ["O", 0.9109, 0.3372, 0.9793], ["O", 0.8382, 0.2586, 0.475], ["O", 0.8282, 0.922, 0.631], ["B", 0.6455, 0.4384, 0.851], ["O", 0.6222, 0.8894, 0.5719], ["Ti", 0.69, 0.1414, 0.7469], ["O", 0.5105, 0.9266, 0.486], ["O", 0.3866, 0.2258, 0.5629], ["O", 0.2718, 0.2486, 0.7962], ["O", 0.5455, 0.3799, 0.867], ["Ti", 0.2859, 0.1933, 0.8509], ["Ti", 0.1474, 0.7114, 0.6271], ["O", 0.4889, 0.4703, 0.496], ["Ti", 0.6816, 0.6427, 0.744], ["Ti", 0.2771, 0.9576, 0.6845], ["B", 0.605, 0.6337, 0.6395], ["Ti", 0.5224, 0.6603, 0.8533], ["B", 0.1653, 0.3809, 0.6778], ["O", 0.6222, 0.5663, 0.6018], ["O", 0.0744, 0.6585, 0.7427], ["O", 0.1494, 0.1089, 0.8643], ["B", 0.0501, 0.037, 0.8615], ["O", 0.2626, 0.5893, 0.6468], ["O", 0.1104, 0.1074, 0.4562], ["O", 0.6735, 0.6035, 0.6743], ["O", 0.1337, 0.6237, 0.9891], ["O", 0.5935, 0.9717, 0.8774], ["O", 0.5229, 0.7222, 0.7262], ["B", 0.8188, 0.9068, 0.7191], ["O", 0.9089, 0.6902, 0.8671], ["O", 0.9885, 0.477, 0.495], ["O", 0.9522, 0.0725, 0.8371], ["N", 0.1804, 0.5157, 0.8134], ["O", 0.7214, 0.4678, 0.4885], ["O", 0.4808, 0.2648, 0.9474], ["B", 0.9228, 0.8707, 0.6529], ["Ti", 0.8959, 0.9646, 0.798], ["Ti", 0.1037, 0.5053, 0.763], ["O", 0.2889, 0.326, 0.8829], ["O", 0.2722, 0.8088, 0.4861], ["O", 0.075, 0.1747, 0.7585], ["Ti", 0.2481, 0.1133, 0.7652], ["O", 0.1357, 0.62, 0.4583], ["O", 0.3098, 0.7333, 0.734], ["Ti", 0.3721, 0.4456, 0.6426], ["O", 0.512, 0.7143, 0.6401], ["O", 0.9221, 0.8843, 0.6963], ["O", 0.1952, 0.9513, 0.7349], ["O", 0.3436, 0.122, 0.7163], ["Ti", 0.2162, 0.8564, 0.5372], ["O", 0.6585, 0.7519, 0.8808], ["O", 0.0687, 0.4022, 0.6506], ["O", 0.6042, 0.6352, 0.4476], ["O", 0.7361, 0.7955, 0.4947], ["O", 0.3292, 0.0338, 0.8078], ["O", 0.097, 0.1579, 0.9828], ["O", 0.2478, 0.807, 0.6588], ["N", 0.5037, 0.3219, 0.6456], ["Ti", 0.2445, 0.3188, 0.5514], ["O", 0.9314, 0.93, 0.4619], ["Ti", 0.4254, 0.7507, 0.7789], ["O", 0.4134, 0.6095, 0.8077], ["Ti", 0.2585, 0.6241, 0.843], ["O", 0.6384, 0.1117, 0.4565], ["Ti", 0.2929, 0.0956, 0.5961], ["O", 0.4769, 0.9587, 0.941], ["O", 0.2095, 0.0456, 0.6431], ["O", 0.8484, 0.5306, 0.5614], ["Ti", 0.1516, 0.7924, 0.7617], ["Ti", 0.7392, 0.4245, 0.5956], ["O", 0.8153, 0.606, 0.7834], ["N", 0.6672, 0.4788, 0.7427], ["O", 0.1603, 0.688, 0.8863], ["O", 0.4533, 0.8213, 0.8403], ["B", 0.024, 0.2754, 0.7663], ["Ti", 0.567, 0.8957, 0.7178], ["O", 0.6099, 0.6992, 0.7963], ["Ti", 0.845, 0.3807, 0.5116], ["Ti", 0.5872, 0.8182, 0.5226], ["Ti", 0.7977, 0.4142, 0.777], ["O", 0.045, 0.9261, 0.8806], ["O", 0.7363, 0.9346, 0.9524], ["O", 0.0283, 0.5802, 0.6127], ["O", 0.6175, 0.126, 0.9833], ["Ti", 0.9245, 0.8842, 0.5172], ["O", 0.1703, 0.4133, 0.7188], ["Ti", 0.3973, 0.4115, 0.9144], ["Ti", 0.7371, 0.9934, 0.5903], ["O", 0.612, 0.1163, 0.8003]]}, "definitions": "The barrier for holes is the channel's valence edge less the insulator's, and that for electrons is the insulator's conduction edge less the channel's. By our own rule, the glass's valence edge passes over one filled level for every 20 anions, which in oxides usually puts it 0.2 to 0.7 eV under the highest, and with nitrogen can put it further. Its conduction edge passes over up to as many empty levels that are spread over fewer than ten atoms.", "notes_on_the_results": {"why_null": "Most of this design's stacks have no gap, so charge can cross their interfaces and pin the line-up. The mean barriers are left null, as are those of each stack with no gap."}, "run_times": ["r²SCAN and HSE06 on the channel's crystal in our DFT code (8 atoms): 40 s on 16 vCPUs (AMD EPYC).", "melt, quench and vibrations of the glass with PET-MAD, 6 runs (112 atoms): 1,031 to 2,638 s each on 4 vCPUs (AMD EPYC, Intel Xeon).", "r²SCAN relaxation of the glass in our DFT code, 6 runs (112 atoms): 287 to 1,018 s each on 16 vCPUs (AMD EPYC, Intel Xeon).", "levels of the glass in our DFT code, once with HSE06 and twice with dielectric-dependent PBE0, 6 runs (112 atoms): 287 to 1,979 s each on 16 vCPUs (AMD EPYC, Intel Xeon).", "melt and quench of the insulator on the channel with PET-MAD, 10 runs (230 atoms): 564 to 1,484 s each on 16 vCPUs (AMD EPYC, Intel Xeon).", "r²SCAN relaxation of the stack in our DFT code, 10 runs (230 atoms): 189 to 808 s each on 16 vCPUs (AMD EPYC, Intel Xeon)."]}